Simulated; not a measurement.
{"formula": "Am2SiO4(CO3)", "space_group": "P-1", "property": "magnetic ground state among collinear orders", "method": {"name": "r²SCAN", "program": "dft", "known_error": "On compounds of Ce, Yb and the actinides in our tests, it told rightly whether a magnet has a net moment or is an antiferromagnet in 29 of 41, and gave moments to 30 of 43 that have no magnetic order."}, "notes": ["The moments are spins alone, and a site's is that within a sphere whose radius is about 0.4 of its atom's shortest bond.", "A label such as Am1 counts that element's sites, in the structure's order.", "The values with spin–orbit coupling rest on a further run, with no atom moved and the spins started along c. All the others leave it out.", "Nearly all the compounds of Am from which the hull is built are copies of like elements' compounds, so a missing competing phase is likelier than usual.", "A partly filled 5f shell has several states in r²SCAN, and a calculation can end in one that is up to 0.1 eV per atom above the lowest, with another gap and another ranking of the magnetic orders. In our tests against measurement, r²SCAN bound trivalent americium too weakly, by about 0.8 eV for each Am atom, and tetravalent by 0.4. So it can make americium divalent where it really isn't.", "The moments on americium are the spins alone, without the orbital moment. In trivalent americium, the usual kind, the orbital moment cancels the spin, so americium may really have no moment.", "r²SCAN puts the filled 5f levels of americium too high and the empty ones too low, so the real gap may be much wider than r²SCAN's, as it was by 1.5 to 2 eV in our tests of three dioxides.", "The ground state's two gaps alone don't show whether spin–orbit coupling has inverted the bands.", "With spin–orbit coupling a gap in r²SCAN is usually too narrow, unless the bands are inverted, so it needn't be nearer the real one than the gap without."], "caution": "Some of these results are doubtful; see the notes after them.", "structure": {"cell": {"a": 6.626, "b": 6.677, "c": 6.884, "alpha": 94.16, "beta": 117.2, "gamma": 91.55}, "sites": [["Am", "2i", 0.2181, 0.3596, 0.2946], ["Am", "2i", 0.2482, 0.0931, 0.7934], ["Si", "2i", 0.2462, 0.8508, 0.2694], ["C", "2i", 0.3167, 0.5947, 0.7669], ["O", "2i", -0.0041, 0.2697, 0.9068], ["O", "2i", 0.174, 0.7248, 0.7541], ["O", "2i", 0.1642, 0.0231, 0.3994], ["O", "2i", 0.2375, 0.4188, 0.6622], ["O", "2i", 0.3758, 0.9688, 0.1553], ["O", "2i", 0.3963, 0.6862, 0.4261], ["O", "2i", 0.4697, 0.3626, 0.1218]], "relaxed_in": "r²SCAN", "starting_structure": "a guess, made by putting other elements into another crystal's structure, with its cell estimated from like compounds, by learned potentials and a fit to DFT's volumes"}, "values": {"magnetic_order": "ferromagnetic", "kind_of_order_is_decided_in_this_method": false, "net_moment_μB_per_formula_unit": 12.0, "magnetisation_T": 1.04, "site_moments_μB": {"Am1": 5.47, "Am2": 5.51}, "with_spin_orbit": {"sizes_of_spin_moments_μB": {"Am": 5.3}, "net_spin_moment_μB_per_formula_unit": 11.67}, "without_it_on_the_same_k_points": {"sizes_of_spin_moments_μB": {"Am": 5.49}, "net_spin_moment_μB_per_formula_unit": 12.0}, "list_of_orders": [{"order": "parallel spins", "energy_meV_per_magnetic_atom": 0}, {"order": "spins opposed in none of the Am2–Am2 pairs at 3.58 Å, none of the Am1–Am1 pairs at 3.83 Å, none of the Am1–Am2 pairs at 3.86 Å, none at 3.91 Å and all of the Am2–Am2 pairs at 3.95 Å", "energy_meV_per_magnetic_atom": 1.0}, {"order": "spins opposed in none of the Am2–Am2 pairs at 3.58 Å, all of the Am1–Am1 pairs at 3.83 Å, none of the Am1–Am2 pairs at 3.86 Å, all at 3.91 Å and all of the Am2–Am2 pairs at 3.95 Å", "energy_meV_per_magnetic_atom": 1.1}, {"order": "spins opposed in all of the Am2–Am2 pairs at 3.58 Å, none of the Am1–Am1 pairs at 3.83 Å, none of the Am1–Am2 pairs at 3.86 Å, none at 3.91 Å and all of the Am2–Am2 pairs at 3.95 Å", "energy_meV_per_magnetic_atom": 1.4}]}, "ground_state": {"method": "r²SCAN", "program": "dft", "energy_above_hull_meV_per_atom": 0}, "notes_on_the_results": {"notes": ["By their coarse meshes of k-points, the list's energies can be several meV off.", "The magnetic order is undecided, since the lowest states are too close to rank with confidence. One of them has opposed spins and no net moment, and the values are for another.", "This is the lowest state found from 34 collinear starts. The list's distances and energies, per Am, are from rougher runs with fewer k-points, on the structure relaxed from parallel spins. With the full k-points, and relaxed only where that promised a gain, the best other state lies 1.0 meV per Am higher. In the rougher runs, an opposed order at +1.8 meV per Am has a gap in r²SCAN that is 0.24 eV wider than parallel spins'. The list leaves out further states, from +1.1 up."]}}